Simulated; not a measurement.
{"formula": "MoI3", "space_group": "P6_3/mcm", "property": "band gap", "method": {"name": "HSE06, without phonons or spin–orbit coupling", "program": "dft", "known_error": "In our one test on a magnet of a 4d or 5d metal HSE06's gap was about 2 eV wider than the measured one, and in 44 magnetic insulators of 3d metals it missed by 0.7 eV on average."}, "notes": ["Spin–orbit coupling, which is left out, may narrow this gap.", "In our tests on 207 iodides, it took 0.2 eV off the gap in the median, and up to 0.5.", "Excitations within a partly filled d shell can absorb light far below this gap.", "An atomic sphere holds only a third to three quarters of a 4d or 5d ion's spin.", "The remaining notes are on the crystal's structure and ground state.", "r²SCAN+U+rVV10 can choose the wrong magnetic order, or give one to a crystal that really has none."], "caution": "The crystal's structure or ground state is in some doubt; see the notes after the results.", "values": {"band_gap_eV": 2.58, "gap_type": "indirect", "valence_top_at": "L", "conduction_bottom_at": "M", "least_direct_gap_eV": 2.81, "least_direct_gap_at": "M", "band_gap_with_spin_orbit_eV": null, "sizes_of_the_largest_moments_within_atomic_spheres_μB": {"Mo": 2.31}}, "structure": {"cell": {"a": 7.135, "c": 6.811}, "sites": [["Mo", "2b", 0, 0, 0], ["I", "6g", 0.3168, 0, 0.25]], "relaxed_in": "r²SCAN+U+rVV10 (U = 2.7 eV on Mo)", "starting_structure": "a calculated one from the Open Quantum Materials Database"}, "ground_state": {"method": "r²SCAN+U+rVV10", "program": "dft", "energy_above_hull_meV_per_atom": 26, "band_gap_eV": 2.1, "band_gap_with_spin_orbit_eV": 1.9, "magnetic_order": "antiferromagnetic"}, "notes_on_the_results": {"notes": ["HSE06 with spin–orbit coupling isn't set up here for magnets. The change that the coupling makes in r²SCAN+U+rVV10 would leave a gap of 2.38 eV, but what it does to this partly filled shell there needn't hold in HSE06.", "The remaining notes are on the crystal's structure and ground state.", "The crystal's relaxation began in space group Pmmn with 16 atoms in the primitive cell, and ended within 0.03 Å of the higher symmetry of space group P6_3/mcm.", "The crystal lies 26 meV per atom above another structure of this formula, one built by analogy with a form of CrI₃, in space group P3_112.", "A U works against bonds between atoms of Mo or W, and favours moments in their place. In this crystal, atoms of Mo or W have moments, and their polyhedra share edges or faces. Not all such neighbours really bond. But if these do, their moments, their couplings and the gap may be false, and a form with shorter bonds may be more stable.", "The gap in r²SCAN+U+rVV10 may be too narrow, but a U on Mo or W can also open a gap in a crystal that is really a metal."]}, "run_times": {"this_property": ["HSE06 single point with band energies (8 atoms, 3×3×3 k-mesh, bands at 6 k-points, spin-polarised): 42 s on 16 vCPUs (AMD EPYC).", "PBEsol+U single point (8 atoms, 8 k-points, spin-polarised): 10 s on 4 vCPUs (Intel Xeon).", "HSE06 single point (8 atoms, 3×3×3 k-mesh, spin-polarised): 24 s on 16 vCPUs (AMD EPYC).", "Together these used 18 vCPU-minutes."]}}